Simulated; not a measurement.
{"formula": "LiInS2", "space_group": "Pna2_1", "property": "relaxed structure and ground state", "method": {"name": "r²SCAN0", "program": "dft", "in_general": "The crystal is relaxed with density functional theory in a plane-wave PAW code, using r²SCAN0, a hybrid of r²SCAN with a quarter of exact exchange, with spin. DFT starts from a learned potential's guess (PET-MAD or PET-OMat) where that lies near the starting structure, and from the starting structure too where the guess goes far. A few collinear magnetic orders are tried wherever a moment survives, and the relaxation keeps the starting symmetry unless such an order lowers it. All this is at 0 K, for perfectly ordered crystals, without zero-point energy, spin–orbit coupling, a Hubbard U or long-range dispersion forces. Here r²SCAN relaxes each crystal first and searches its magnetic orders. r²SCAN0 then relaxes it again on a coarser k-mesh, and its energy is corrected to the usual mesh by the change that r²SCAN shows between the two. In HSE06, where we tested it, that leaves an error of about 2 meV per atom in an insulator, and up to 20 in a metal. Where both functionals give a crystal no moments and a gap of over 0.15 eV, and r²SCAN shows that the coarser mesh displaces its structure, that is corrected in the same way."}, "structure": {"cell": {"a": 6.904, "b": 8.071, "c": 6.492}, "sites": [["Li", "4a", 0.0848, 0.1241, 0], ["In", "4a", 0.0811, 0.6257, 0.002], ["S", "4a", 0.0804, 0.627, 0.3815], ["S", "4a", 0.0835, 0.124, 0.376]], "relaxed_in": "r²SCAN0", "starting_structure": "a measured one from the Crystallography Open Database", "before_relaxation": {"space_group": "Pna2_1", "cell": {"a": 6.887, "b": 8.05, "c": 6.474}, "sites": [["Li", "4a", 0.0912, 0.1121, 0], ["In", "4a", 0.0805, 0.6256, 0.0119], ["S", "4a", 0.0802, 0.6296, 0.3923], ["S", "4a", 0.0842, 0.1263, 0.3862]]}}, "values": {"volume_Å3_per_atom": 22.61, "density_g_per_cm3": 3.41, "formation_energy_eV_per_atom": -1.207, "band_gap_eV": 4.36, "least_direct_gap_eV": 4.36, "magnetic_order": "none"}, "measured": ["Measured at an unlisted temperature: a = 6.887 Å, b = 8.050 Å and c = 6.474 Å (Doklady Akademii Nauk SSSR 280, 398, 1985; COD 1508502). The relaxed volume is 0.8% larger. In the measured cell, the relaxed fractional coordinates put every atom within 0.12 Å of its measured place."], "notes_on_the_results": {"notes": ["Relaxed LiInS₂: space group Pna2_1, 16 atoms in the primitive cell, 22.61 Å³ per atom, 3.41 g/cm³", "Neighbours: Li has 4 S (1 at 2.43, 2 at 2.44 and 1 at 2.45 Å) [LiS₄ tetrahedron]. In has 4 S (1 at 2.45 and 3 at 2.46 Å) [InS₄ tetrahedron]. S1 has 2 Li at 2.43 and 2.44 Å and 2 In at 2.45 and 2.46 Å. S2 has 2 Li at 2.44 and 2.45 Å and 2 In at 2.46 Å. The shortest Li–In distance is 3.97 Å, In–In 3.99 Å and Li–Li 3.99 Å.", "Formation energy: −1.207 eV per atom, from bcc Li (space group Im-3m), tetragonal In (space group I4/mmm) and orthorhombic S₈ (space group Fddd).", "Magnetism: no moments.", "r²SCAN had relaxed the crystal to 22.90 Å³ per atom.", "Band gap (r²SCAN0): 4.36 eV, direct, at Γ. On this structure r²SCAN's gap is 2.84 eV, and direct."]}, "run_times": {"this_calculation": ["r²SCAN single point, 4 runs (16 atoms): from 7 s (3×3×3 k-mesh) to 23 s (36 k-points, spin-polarised) on 4 vCPUs, summing to 67 s.", "r²SCAN relaxation (16 atoms, 36 k-points, 4 steps): 15 s on 4 vCPUs (AMD EPYC 9R45).", "r²SCAN0 relaxation (16 atoms, 3×3×3 k-mesh, 5 steps): 36 s on 16 vCPUs (AMD EPYC).", "r²SCAN single point with band energies (16 atoms, 36 k-points, bands at 66 k-points): 18 s on 16 vCPUs (AMD EPYC).", "r²SCAN single point with band energies (16 atoms, 36 k-points, bands at 4 k-points): 26 s on 4 vCPUs (Intel Xeon).", "r²SCAN0 single point (16 atoms, 36 k-points): 52 s on 16 vCPUs (AMD EPYC).", "Together these used 35 vCPU-minutes."]}}